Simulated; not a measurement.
{"formula": "Sn2SeS", "space_group": "P2_1/m", "property": "electric field gradients and quadrupole couplings", "method": {"name": "r²SCAN+rVV10", "program": "dft", "known_error": "In our tests on 74 crystals, 83 quadrupole couplings of various elements lay typically 10% from the measured ones, and within 25% four times in five, though small ones can be far off."}, "notes": ["The gradients are for atoms at rest. Vzz is the tensor's principal value of largest size. A coupling is the size of eQVzz/h, for the isotope's tabulated quadrupole moment Q (Stone, IAEA, INDC(NDS)-0833, 2021). A site's number counts its element's sites in the structure's order.", "Spin–orbit coupling is left out, which can move the gradients at and beside Sn. In our tests it moved some heavy elements' by next to nothing, and Bi's in Bi₂Se₃ by over half."], "caution": "The crystal's structure or ground state is in some doubt; see the notes after the results.", "values": {"sites": {"Sn1": {"Vzz_1e21_V_per_m2": -11.2, "asymmetry": 0.38}, "Sn2": {"Vzz_1e21_V_per_m2": -12.8, "asymmetry": 0.34}, "Se": {"Vzz_1e21_V_per_m2": -7.67, "asymmetry": 0.34}, "S": {"Vzz_1e21_V_per_m2": -4.21, "asymmetry": 0.26, "Vzz_axis": "at 60° to its shortest bond (to Sn)", "isotope": "33S", "quadrupole_coupling_size_MHz": 7.06, "highest_NQR_line_MHz": 3.57}}}, "structure": {"cell": {"a": 4.536, "b": 4.039, "c": 11.308, "beta": 90.18}, "sites": [["Sn", "2e", 0.1095, 0.25, 0.3748], ["Sn", "2e", 0.3598, 0.25, 0.8895], ["Se", "2e", 0.4822, 0.25, 0.6506], ["S", "2e", 0.011, 0.25, 0.1445]], "relaxed_in": "r²SCAN+rVV10", "starting_structure": "a calculated one from the Open Quantum Materials Database"}, "ground_state": {"method": "r²SCAN+rVV10", "program": "dft", "energy_above_hull_meV_per_atom": 4, "magnetic_order": "none"}, "notes_on_the_results": {"notes": ["By Löwdin's projections, S's p orbital along the axis of Vzz holds 1.63 electrons, and the two across it 1.49 each on average. These counts move charge from anions to cations, so they compare only between sites with like neighbours, and to about 0.03 electron. In our tests an imbalance of under 0.2 electron followed the gradient poorly.", "The remaining notes are on the crystal's structure and ground state.", "At its size, the gap in r²SCAN+rVV10 is typically 20 to 40% too narrow, by our tests, and can be under half the real one."]}, "run_times": {"this_property": ["r²SCAN+rVV10 single point with electric field gradients (8 atoms, 192 k-points): 25 s on 4 vCPUs (AMD EPYC).", "r²SCAN+rVV10 single point (8 atoms, 192 k-points): 25 s on 4 vCPUs (AMD EPYC).", "Together these used 3.3 vCPU-minutes."]}}